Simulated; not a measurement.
{"formula": "VO2F", "space_group": "Cc", "property": "electric field gradients and quadrupole couplings", "method": {"name": "r²SCAN", "program": "dft", "known_error": "In our tests on 74 crystals, 83 quadrupole couplings of various elements lay typically 10% from the measured ones, and within 25% four times in five, though small ones can be far off."}, "notes": ["The gradients are for atoms at rest. Vzz is the tensor's principal value of largest size. A coupling is the size of eQVzz/h, for the isotope's tabulated quadrupole moment Q (Stone, IAEA, INDC(NDS)-0833, 2021). A site's number counts its element's sites in the structure's order.", "The remaining notes are on the crystal's structure and ground state.", "In our tests on thirteen oxides of pentavalent V, the gap in r²SCAN was from 13% narrower than the measured one to 30% wider, and more often wider."], "caution": "Some of these results are doubtful; see the notes after them.", "structure": {"cell": {"a": 17.428, "b": 5.133, "c": 7.384, "beta": 115.52}, "sites": [["V", "4a", 0, 0.0055, 0], ["V", "4a", 0.1668, 0.4562, 0.1582], ["V", "4a", 0.3336, 0.0397, 0.8312], ["O", "4a", 0.0091, 0.0838, 0.2179], ["O", "4a", 0.0957, 0.2394, 0.0161], ["O", "4a", 0.1716, 0.4098, 0.3778], ["O", "4a", 0.2543, 0.244, 0.7541], ["O", "4a", 0.3416, 0.0632, 0.5482], ["O", "4a", 0.422, 0.2781, 0.9224], ["F", "4a", 0.089, 0.2559, 0.5936], ["F", "4a", 0.2644, 0.2666, 0.185], ["F", "4a", 0.4322, 0.2272, 0.3511]], "relaxed_in": "r²SCAN", "starting_structure": "a calculated one from the Materials Project"}, "values": {"sites": {"V1": {"Vzz_1e21_V_per_m2": 6.76, "asymmetry": 0.86, "Vzz_axis": "at 85° to its shortest bond (to O)", "isotope": "51V", "quadrupole_coupling_size_MHz": 8.5, "highest_NQR_line_MHz": 1.68}, "V2": {"Vzz_1e21_V_per_m2": 7.52, "asymmetry": 0.89, "Vzz_axis": "at 88° to its shortest bond (to O)", "isotope": "51V", "quadrupole_coupling_size_MHz": 9.45, "highest_NQR_line_MHz": 1.85}, "V3": {"Vzz_1e21_V_per_m2": -6.7, "asymmetry": 0.63, "Vzz_axis": "at 50° to its shortest bond (to O)", "isotope": "51V", "quadrupole_coupling_size_MHz": 8.42, "highest_NQR_line_MHz": 1.73}, "O1": {"Vzz_1e21_V_per_m2": 2.46, "asymmetry": 0.94, "isotope": "17O", "quadrupole_coupling_size_MHz": 1.52, "highest_NQR_line_MHz": 0.406}, "O2": {"Vzz_1e21_V_per_m2": -5.38, "asymmetry": 0.21, "isotope": "17O", "quadrupole_coupling_size_MHz": 3.33, "highest_NQR_line_MHz": 0.99}, "O3": {"Vzz_1e21_V_per_m2": -3.32, "asymmetry": 0.9, "isotope": "17O", "quadrupole_coupling_size_MHz": 2.06, "highest_NQR_line_MHz": 0.553}, "O4": {"Vzz_1e21_V_per_m2": -4.61, "asymmetry": 0.29, "isotope": "17O", "quadrupole_coupling_size_MHz": 2.86, "highest_NQR_line_MHz": 0.843}, "O5": {"Vzz_1e21_V_per_m2": -4.0, "asymmetry": 0.56, "isotope": "17O", "quadrupole_coupling_size_MHz": 2.48, "highest_NQR_line_MHz": 0.705}, "O6": {"Vzz_1e21_V_per_m2": -5.0, "asymmetry": 0.52, "isotope": "17O", "quadrupole_coupling_size_MHz": 3.1, "highest_NQR_line_MHz": 0.886}, "F1": {"Vzz_1e21_V_per_m2": 14.9, "asymmetry": 0.08}, "F2": {"Vzz_1e21_V_per_m2": 12.6, "asymmetry": 0.32}, "F3": {"Vzz_1e21_V_per_m2": 11.7, "asymmetry": 0.17}}}, "ground_state": {"method": "r²SCAN", "program": "dft", "energy_above_hull_meV_per_atom": 32, "magnetic_order": "none"}, "notes_on_the_results": {"notes": ["By Löwdin's projections, V1's d orbitals hold 3.14 electrons, and dxy + dx²−y² − (dxz + dyz)/2 − dz² is +0.26, with z along the axis of Vzz; V2's d orbitals hold 3.16 electrons, and dxy + dx²−y² − (dxz + dyz)/2 − dz² is +0.28, with z along the axis of Vzz; V3's d orbitals hold 3.18 electrons, and dxy + dx²−y² − (dxz + dyz)/2 − dz² is −0.24, with z along the axis of Vzz. These counts move charge from anions to cations, so they compare only between sites with like neighbours, and to about 0.03 electron. A positive imbalance makes Vzz more positive, but uneven p orbitals, which aren't counted, often outweigh it.", "Where the asymmetry is near 1, Vzz's sign and axis say little.", "The remaining notes are on the crystal's structure and ground state.", "Another structure of this formula, one from the Materials Project in space group Cc too but with its atoms arranged differently, lies 29 meV per atom below the crystal."]}, "run_times": {"this_property": ["r²SCAN single point with electric field gradients (24 atoms, 135 k-points): 27 s on 16 vCPUs (Intel Xeon).", "r²SCAN single point (24 atoms, 135 k-points): 21 s on 16 vCPUs (Intel Xeon).", "Together these used 13 vCPU-minutes."]}}